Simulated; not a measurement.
{"formula": "Bi3W2SbO12", "space_group": "P1", "property": "Bader charges", "method": {"name": "r²SCAN, with Bader's analysis of the density", "program": "our DFT code", "known_error": "In our tests on over 100 crystals, our DFT code's and VASP's mean charges of an element differed by 0.01 e in the median, and by about 0.3 e at most, in perchlorates, where our DFT code's match a calculation with all the electrons."}, "notes": ["Sites are numbered by element in the order of the structure's list, and are given only where an element's atoms differ by 0.05 e or more.", "A Bader charge is not an oxidation state: in a salt it's usually smaller, and in an alloy it also counts how the atoms share the space.", "Our own script averages the atoms' charges, and gives any maximum of the density on a bond between two like atoms of a non-metal or metalloid to those atoms.", "The values leave out spin–orbit coupling."], "values": {"mean_charges_e": {"Bi": 2.01, "W": 3.11, "Sb": 2.01, "O": -1.19}, "charges_of_unlike_sites_e": {"O1": -1.18, "O2": -1.23, "O3": -1.11, "O4": -1.12, "O5": -1.26, "O6": -1.18, "O7": -1.19, "O8": -1.25, "O9": -1.13, "O10": -1.14, "O11": -1.27, "O12": -1.18}, "mean_basin_volumes_Å3": {"Bi": 18.6, "W": 9.0, "Sb": 17.6, "O": 13.2}}, "structure": {"cell": {"a": 5.466, "b": 5.514, "c": 8.752, "alpha": 108.64, "beta": 89.99, "gamma": 90.58}, "sites": [["Bi", "1a", 0, 0, 0], ["Bi", "1a", 0.0536, 0.3608, 0.6887], ["Bi", "1a", 0.5027, 0.8547, 0.6869], ["W", "1a", 0.0215, 0.7261, 0.3414], ["W", "1a", 0.5266, 0.2282, 0.34], ["Sb", "1a", 0.5604, 0.4882, 0.9894], ["O", "1a", 0.1015, 0.9047, 0.556], ["O", "1a", 0.2456, 0.7313, 0.8326], ["O", "1a", 0.2402, 0.4771, 0.3058], ["O", "1a", 0.2977, 0.9818, 0.3031], ["O", "1a", 0.3091, 0.2354, 0.839], ["O", "1a", 0.4478, 0.402, 0.5556], ["O", "1a", 0.5907, 0.2005, 0.1239], ["O", "1a", 0.7489, 0.7153, 0.8455], ["O", "1a", 0.789, 0.0612, 0.3757], ["O", "1a", 0.753, 0.5637, 0.3808], ["O", "1a", 0.7968, 0.2287, 0.8515], ["O", "1a", 0.9534, 0.6885, 0.1253]], "relaxed_in": "r²SCAN", "starting_structure": "a calculated one from the Materials Project"}, "ground_state": {"method": "r²SCAN", "program": "our DFT code", "energy_above_hull_meV_per_atom": 8, "magnetic_order": "none"}, "notes_on_the_results": {"notes": ["The remaining notes are on the crystal's structure and ground state.", "Without spin–orbit coupling, a wide gap in r²SCAN of an oxide of Bi is typically within about 10% of the measured edge of absorption."]}, "run_times": {"this_property": ["Our DFT code, r²SCAN single point with Bader charges (18 atoms, 196 k-points): 27 s on 16 vCPUs (AMD EPYC)."]}}